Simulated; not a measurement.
{"material": "amorphous SiO₂/largely crystalline HfO₂ with an oxide layer of 75% Pa and 25% B", "family": "dipole layers between amorphous silica and largely crystalline hafnia", "design": {"dopant": "B", "codopant": "Pa", "share": 75}, "added_cations_1e14_per_cm2": {"B": 1.81, "Pa": 5.44}, "method": "Learned potentials made this structure. NEP89 quenched the two films, and PET-MAD relaxed them, and then, with every mass set to 25 u, melted the middle of the stack at 5000 K, held it at 3200 K for 4.5 ps, cooled it to 1400 K in 9 ps and then to 100 K, and relaxed it. r²SCAN at 500 eV (PAW, Γ point, dipole correction) then relaxed it for up to 12 steps, towards 0.12 eV/Å. Atoms tagged 0 stayed where the potentials put them, and those tagged 2 moved as one body. The undoped stacks' and crystalline oxides' values were calculated beforehand in the DFT code, with the same PAW files. A threshold shift is the vacuum step of a blank, which is the same stack with a layer of HfO₂, less this stack's.", "check_against_measurements": "This method missed its check: for six elements, differences between mean shifts were 0.32 V off, where 0.25 was allowed and predicting no change gives 0.44. That supports a large change's direction, and not its size. The other quantities are unchecked. No measured shift was compared for B. No measured shift was compared for Pa.", "limits": "There is no silicon channel, gate metal or fixed charge, and the layer was put at the interface by hand. The potentials have no explicit long-range electrostatics. PET-MAD's energies favour large dipoles more than r²SCAN's do, so it probably exaggerates differences between layers. The slab's free faces can set its gap. The melt's height is fixed by an assumed volume for each oxide, which the added thickness mostly repeats.", "note": "This is one small glass. Its step scatters from glass to glass by 0.6 to 1.2 V, depending on the layer, so only the mean of many is a prediction. A state's shares are as the DFT code divides it among the atoms, and another division would give other shares.", "zero_of_the_shifts": "The blank only adds HfO₂ to HfO₂, which should shift nothing, yet its vacuum step lies 0.26 ± 0.05 V from that of the stack with no layer, for an unknown cause. So the zero of these shifts is unsure by about that much, and those from the blank were mostly more negative than the measured ones. This layer's mean shift is negative from the blank and positive from the stack with no layer, so the calculation doesn't show which way it moves a threshold.", "threshold_shift_of_all_cells_V": {"mean": -0.244, "standard_error": 0.064, "cells": 126, "mean_from_the_stack_with_no_layer": 0.022}, "r2SCAN": {"vacuum_step_hafnia_less_silica_eV": -1.099, "slab_gap_eV": 2.768, "highest_filled_state_shares": {"O": 0.96, "Si": 0.0, "Hf": 0.04, "Pa": 0.0, "B": 0.0}, "lowest_empty_state_shares": {"O": 0.11, "Si": 0.0, "Hf": 0.0, "Pa": 0.88, "B": 0.0}, "threshold_shift_V": -0.046, "largest_force_left_eV_per_angstrom": 0.117, "dopants": {"B": {"effective_coordination_number": 2.97, "oxygen_bond_angstrom": 1.362, "share_of_its_oxygens_on_Si": 0.6, "share_of_its_oxygens_on_Hf": 0.0}, "Pa": {"effective_coordination_number": 5.24, "oxygen_bond_angstrom": 2.172, "share_of_its_oxygens_on_Si": 0.44, "share_of_its_oxygens_on_Hf": 0.48}}, "Si_O_Si_bridges": 37, "oxygens_on_one_Si": 22, "O_O_bonds": 0}, "structure_from_the_learned_potentials": {"cell_angstrom": [10.5, 10.5, 30.0], "elements": "O O O O O O O O O Si O O Si Si O Si Si Si O O O O O O O Si O O O O O Si O O O O O O O O O O Si Si Si O Si O O O Si O O O Si Si O O Si Si Si O Si O Si Si O O Si O Si Si O Hf O O Hf Hf Hf O O Hf Hf O O O O Hf O O O O Hf Hf Hf Hf Hf O O O O Hf Hf O O O Hf O Hf O O O Hf Hf O O Hf O O Hf O Hf O O O Hf Hf O O O O O O Hf O O O O O O O O O O O Pa B O Pa O O O O O O O O B Pa O O Pa Pa O O O O O O Pa", "tags": "01101110110101000101001000100111001000011100110111111101000100000100111121112212122111121122111111222112222212221121222222121221111122122212111111111111111111111111111111", "positions_angstrom": [[2.528, 2.356, 8.019], [3.425, 9.608, 9.805], [9.08, 0.363, 10.698], [9.384, 2.866, 5.746], [5.909, 10.278, 14.671], [1.667, 7.955, 13.921], [0.103, 2.717, 20.695], [5.701, 1.542, 8.404], [7.199, 2.287, 10.471], [2.146, 8.618, 9.858], [9.777, 0.232, 6.016], [2.154, 7.776, 11.218], [1.121, 2.605, 8.793], [4.298, 3.493, 15.252], [4.651, 5.591, 5.476], [5.046, 5.304, 8.631], [5.757, 1.38, 6.791], [9.81, 9.576, 10.023], [10.267, 6.33, 7.832], [4.146, 2.327, 14.045], [6.161, 8.542, 8.134], [0.676, 4.146, 8.636], [5.753, 9.116, 10.607], [8.3, 8.687, 6.464], [2.06, 7.514, 8.617], [2.782, 2.344, 6.4], [4.839, 1.262, 10.71], [6.246, 7.569, 5.691], [6.214, 5.723, 7.599], [1.044, 2.193, 10.342], [2.789, 1.693, 12.302], [1.982, 7.027, 12.603], [2.756, 3.814, 5.712], [6.211, 10.37, 6.317], [8.01, 8.778, 13.665], [10.495, 1.789, 7.952], [9.468, 9.701, 8.47], [2.093, 6.323, 6.307], [4.251, 1.66, 6.178], [0.928, 9.692, 10.008], [3.388, 3.971, 12.424], [7.257, 7.045, 10.085], [6.706, 8.83, 6.637], [8.045, 3.649, 6.333], [4.516, 10.15, 10.911], [4.065, 0.605, 16.573], [3.29, 5.213, 6.295], [4.045, 9.873, 12.438], [4.454, 4.835, 14.36], [4.84, 6.664, 9.523], [9.077, 1.524, 17.54], [5.363, 3.922, 9.538], [9.481, 8.134, 10.696], [3.404, 6.304, 12.898], [1.117, 7.121, 7.346], [8.116, 1.435, 11.49], [1.428, 1.684, 5.752], [7.371, 4.934, 5.504], [9.78, 4.975, 8.598], [7.357, 10.253, 13.932], [6.162, 5.963, 5.993], [6.855, 2.518, 6.356], [9.676, 9.382, 6.9], [8.59, 4.231, 7.773], [10.389, 1.69, 6.32], [5.974, 7.87, 9.594], [3.717, 4.89, 7.825], [0.492, 8.458, 6.654], [8.642, 6.738, 10.826], [9.305, 5.453, 10.06], [5.722, 2.32, 9.798], [5.313, 6.395, 17.423], [3.588, 9.117, 24.524], [0.999, 3.311, 15.988], [3.51, 2.744, 20.744], [5.117, 5.518, 18.817], [1.839, 2.716, 24.093], [1.84, 7.965, 24.091], [0.087, 4.184, 19.241], [7.091, 6.676, 24.46], [5.154, 2.75, 18.838], [3.588, 5.301, 22.993], [5.34, 7.964, 24.092], [0.488, 9.045, 16.426], [0.066, 10.075, 12.695], [9.208, 7.675, 17.985], [5.329, 0.158, 18.817], [0.093, 0.051, 22.993], [1.885, 7.87, 18.292], [1.827, 2.9, 18.804], [0.087, 3.866, 24.517], [5.338, 9.431, 22.704], [3.526, 4.126, 19.312], [5.169, 1.427, 20.424], [5.519, 6.865, 20.392], [0.089, 9.064, 18.462], [5.685, 1.594, 17.259], [7.06, 5.576, 20.935], [0.09, 6.677, 24.46], [3.591, 1.426, 24.466], [1.84, 4.18, 22.702], [8.762, 5.968, 16.908], [1.815, 1.484, 20.347], [8.842, 9.435, 22.7], [1.842, 1.454, 22.512], [8.843, 6.706, 22.506], [8.839, 2.714, 24.086], [0.09, 9.118, 24.517], [9.07, 1.355, 20.407], [7.087, 3.865, 24.513], [5.336, 1.452, 22.506], [7.091, 1.425, 24.457], [8.727, 6.812, 20.284], [1.869, 6.868, 20.328], [5.339, 6.703, 22.508], [2.971, 3.323, 16.161], [5.338, 2.715, 24.087], [8.839, 4.183, 22.698], [8.845, 1.455, 22.504], [0.089, 5.3, 22.991], [1.842, 6.702, 22.508], [7.09, 0.049, 22.991], [3.638, 7.989, 20.239], [3.59, 3.868, 24.519], [8.647, 0.311, 14.809], [7.089, 5.3, 22.991], [3.59, 0.05, 22.997], [0.113, 5.499, 20.847], [9.794, 6.907, 15.276], [3.287, 8.654, 16.099], [1.882, 5.385, 18.958], [3.57, 0.228, 20.817], [1.842, 9.429, 22.7], [8.841, 7.967, 24.088], [7.122, 0.84, 20.795], [3.589, 6.675, 24.463], [0.09, 1.426, 24.463], [5.337, 4.182, 22.697], [3.575, 5.466, 20.879], [7.09, 9.116, 24.517], [9.031, 2.652, 18.756], [0.091, 7.973, 20.214], [8.853, 5.346, 18.9], [0.13, 0.19, 20.875], [5.21, 7.909, 18.069], [2.024, 6.993, 16.071], [3.758, 5.046, 13.217], [10.313, 1.805, 16.57], [3.711, 10.365, 14.526], [3.941, 6.087, 16.613], [1.782, 0.409, 14.491], [9.156, 2.444, 12.235], [10.495, 4.611, 17.156], [1.841, 10.486, 18.808], [7.213, 0.642, 12.567], [0.554, 3.131, 14.019], [8.637, 4.586, 15.184], [3.476, 2.678, 12.874], [0.669, 1.543, 12.369], [7.587, 1.332, 17.019], [8.496, 6.232, 12.348], [9.999, 9.148, 14.531], [3.64, 9.363, 18.416], [5.592, 3.184, 16.092], [0.775, 5.942, 12.483], [7.124, 7.99, 20.192], [6.771, 6.165, 16.792], [1.425, 5.302, 15.125], [9.366, 0.221, 18.553], [9.767, 5.109, 13.674]]}, "structure_after_r2SCAN": {"cell_angstrom": [10.5, 10.5, 30.0], "elements": "O O O O O O O O O Si O O Si Si O Si Si Si O O O O O O O Si O O O O O Si O O O O O O O O O O Si Si Si O Si O O O Si O O O Si Si O O Si Si Si O Si O Si Si O O Si O Si Si O Hf O O Hf Hf Hf O O Hf Hf O O O O Hf O O O O Hf Hf Hf Hf Hf O O O O Hf Hf O O O Hf O Hf O O O Hf Hf O O Hf O O Hf O Hf O O O Hf Hf O O O O O O Hf O O O O O O O O O O O Pa B O Pa O O O O O O O O B Pa O O Pa Pa O O O O O O Pa", "tags": "01101110110101000101001000100111001000011100110111111101000100000100111121112212122111121122111111222112222212221121222222121221111122122212111111111111111111111111111111", "positions_angstrom": [[2.528, 2.356, 8.019], [3.514, 9.676, 9.748], [9.239, 0.393, 10.751], [9.384, 2.866, 5.746], [6.357, 10.696, 14.867], [1.909, 7.891, 13.803], [0.638, 2.603, 20.342], [5.701, 1.542, 8.404], [7.337, 2.328, 10.391], [2.244, 8.655, 9.798], [9.777, 0.232, 6.016], [2.364, 7.836, 11.16], [1.121, 2.605, 8.793], [4.804, 3.512, 14.927], [4.651, 5.591, 5.476], [5.046, 5.304, 8.631], [5.757, 1.38, 6.791], [9.897, 9.599, 10.002], [10.267, 6.33, 7.832], [4.407, 2.342, 13.764], [6.161, 8.542, 8.134], [0.676, 4.146, 8.636], [5.827, 9.107, 10.598], [8.3, 8.687, 6.464], [2.06, 7.514, 8.617], [2.782, 2.344, 6.4], [5.005, 1.277, 10.724], [6.246, 7.569, 5.691], [6.214, 5.723, 7.599], [1.037, 2.148, 10.328], [2.874, 1.827, 12.09], [2.218, 6.972, 12.476], [2.756, 3.814, 5.712], [6.211, 10.37, 6.317], [8.092, 8.896, 13.79], [10.495, 1.789, 7.952], [9.468, 9.701, 8.47], [2.093, 6.323, 6.307], [4.251, 1.66, 6.178], [1.011, 9.699, 9.924], [3.672, 4.034, 12.2], [7.308, 7.045, 10.089], [6.706, 8.83, 6.637], [8.045, 3.649, 6.333], [4.623, 10.179, 10.856], [4.266, 0.641, 16.394], [3.29, 5.213, 6.295], [4.195, 9.925, 12.41], [4.989, 4.827, 13.999], [4.87, 6.662, 9.539], [9.6, 1.477, 17.215], [5.421, 3.931, 9.526], [9.548, 8.16, 10.668], [3.681, 6.331, 12.781], [1.117, 7.121, 7.346], [8.28, 1.547, 11.446], [1.428, 1.684, 5.752], [7.371, 4.934, 5.504], [9.78, 4.975, 8.598], [7.705, 10.479, 13.946], [6.162, 5.963, 5.993], [6.855, 2.518, 6.356], [9.676, 9.382, 6.9], [8.59, 4.231, 7.773], [10.389, 1.69, 6.32], [6.018, 7.853, 9.588], [3.717, 4.89, 7.825], [0.492, 8.458, 6.654], [8.708, 6.768, 10.812], [9.33, 5.45, 10.067], [5.826, 2.347, 9.774], [5.768, 6.374, 17.065], [4.106, 8.985, 24.131], [1.55, 3.292, 15.74], [4.021, 2.615, 20.312], [5.583, 5.411, 18.392], [2.356, 2.584, 23.701], [2.357, 7.833, 23.698], [0.588, 4.077, 18.902], [7.608, 6.544, 24.067], [5.671, 2.631, 18.385], [4.106, 5.169, 22.6], [5.857, 7.832, 23.699], [0.809, 8.897, 16.141], [0.413, 9.881, 12.576], [9.674, 7.542, 17.774], [5.866, 0.064, 18.373], [0.61, -0.08, 22.6], [2.36, 7.813, 18.011], [2.304, 2.792, 18.389], [0.604, 3.735, 24.124], [5.855, 9.3, 22.311], [4.042, 3.986, 18.869], [5.717, 1.334, 19.981], [6.02, 6.723, 20.017], [0.569, 8.989, 18.229], [6.195, 1.43, 16.752], [7.543, 5.435, 20.536], [0.607, 6.546, 24.067], [4.108, 1.295, 24.073], [2.357, 4.049, 22.309], [9.18, 5.845, 16.664], [2.316, 1.396, 19.957], [9.359, 9.304, 22.307], [2.359, 1.322, 22.119], [9.36, 6.574, 22.113], [9.356, 2.582, 23.694], [0.608, 8.987, 24.125], [9.57, 1.254, 20.047], [7.604, 3.733, 24.12], [5.853, 1.321, 22.113], [7.608, 1.294, 24.064], [9.224, 6.713, 19.93], [2.384, 6.722, 19.961], [5.856, 6.572, 22.115], [3.551, 3.438, 15.956], [5.855, 2.583, 23.694], [9.356, 4.052, 22.306], [9.362, 1.324, 22.111], [0.606, 5.168, 22.599], [2.359, 6.571, 22.115], [7.607, -0.083, 22.598], [4.133, 7.876, 19.911], [4.107, 3.736, 24.126], [9.217, 0.429, 14.455], [7.606, 5.169, 22.598], [4.107, -0.082, 22.604], [0.65, 5.377, 20.469], [10.077, 6.776, 14.956], [3.684, 8.681, 15.854], [2.397, 5.284, 18.539], [4.114, 0.095, 20.343], [2.36, 9.297, 22.307], [9.358, 7.836, 23.695], [7.635, 0.719, 20.403], [4.106, 6.544, 24.07], [0.607, 1.294, 24.07], [5.854, 4.05, 22.304], [4.089, 5.324, 20.472], [7.607, 8.985, 24.124], [9.527, 2.579, 18.44], [0.597, 7.858, 19.928], [9.309, 5.189, 18.596], [0.618, 0.059, 20.472], [5.695, 7.841, 17.798], [2.44, 6.955, 15.844], [4.13, 5.075, 12.978], [10.862, 1.792, 16.306], [3.956, 10.444, 14.453], [4.405, 6.15, 16.216], [2.063, 0.601, 14.294], [9.345, 2.563, 12.152], [10.972, 4.554, 16.835], [2.281, 10.39, 18.469], [7.378, 0.777, 12.553], [0.901, 3.129, 13.804], [8.999, 4.436, 15.007], [3.678, 2.734, 12.632], [0.834, 1.442, 12.365], [8.122, 1.323, 16.672], [8.662, 6.293, 12.35], [10.211, 8.954, 14.32], [4.123, 9.308, 18.191], [6.129, 3.084, 15.653], [1.008, 5.904, 12.302], [7.616, 7.871, 19.87], [7.226, 6.148, 16.445], [1.898, 5.277, 14.872], [9.842, 0.14, 18.181], [9.988, 4.981, 13.436]]}, "run_times": ["melt and quench of 2 cells with the learned potential PET-MAD, 64 runs (170 atoms): 2,174 to 5,826 s each on 4 vCPUs (AMD EPYC, Intel Xeon).", "r²SCAN relaxation, 128 runs (170 atoms): 224 to 2,794 s each on 16 vCPUs (AMD EPYC, Intel Xeon).", "HSE06 single point, 4 runs (170 atoms): 547 to 1,471 s each on 16 vCPUs (AMD EPYC, Intel Xeon)."]}